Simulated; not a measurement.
{"formula": "YScGeO5", "space_group": "C2/c", "property": "orbital make-up of the electronic states", "method": {"name": "r²SCAN, with Löwdin's projections of the states", "program": "our DFT code", "known_error": "In our tests on 61 crystals, our DFT code and VASP agreed within 0.05 eV on a centre and 1 point on a share nine times in ten, but another choice of orbitals often changes a share by 10 to 60% of itself, and typically moves a centre by 0.1 eV, or by 0.3 for an early metal's d and 0.7 for a metal's p."}, "notes": ["Our DFT code projects the states on free atoms' orbitals, made orthogonal by Löwdin's method, and our own script averages over energy, so counts and shares are approximate.", "A shell's centre is the mean energy of the middle 80% of its filled states, over all its element's atoms, and its marks are the means around their 10% and 90% points. Its count includes its share of the bonds, so a formally empty shell has one too.", "What a shell has below the lowest energy that is counted, as in the 2s bands of N, O and F, is left out, so its count can be short.", "Energies are from the valence-band top, and states are counted down to −12 eV, or −17 for Ge 4s. A shell may have gaps between its marks, so its centre is a mean and needn't be a level. Weight in a distant band can pull a mark far out, and the centre too.", "The shares of the highest filled and the lowest empty state are means over any states that are degenerate with them. Those within 0.3 eV can differ, since a flatter band nearby can outweigh that state.", "The d shells of Y and Sc are wide enough to take in part of the neighbours' states, so their weight in the filled states can be too high.", "The remaining notes are on the crystal's structure and ground state.", "The gap in r²SCAN is typically 20 to 30% too narrow, by our tests."], "caution": "Some of these results are doubtful; see the notes after them.", "values": {"filled_shells": {"Y 4d": {"electrons_per_atom": 1.1, "centre_eV": -2.64, "lower_mark_eV": -4.7, "upper_mark_eV": -1.0}, "Sc 3d": {"electrons_per_atom": 1.2, "centre_eV": -2.46, "lower_mark_eV": -4.6, "upper_mark_eV": -0.9}, "Ge 4s": {"electrons_per_atom": 0.5, "centre_eV": -6.89, "lower_mark_eV": -7.1, "upper_mark_eV": -6.1}, "Ge 4p": {"electrons_per_atom": 1.0, "centre_eV": -4.18, "lower_mark_eV": -4.7, "upper_mark_eV": -2.9}, "O 2p": {"electrons_per_atom": 5.0, "centre_eV": -2.26, "lower_mark_eV": -4.7, "upper_mark_eV": -0.6}}, "shares_within_0.3_eV_of_the_valence_band_top_percent": {"O 2p": 93, "Sc 3d": 2, "Y 4d": 2, "the rest": 2}, "shares_within_0.3_eV_of_the_conduction_band_bottom_percent": {"Ge 4s": 15, "O 2p": 11, "Y 4d": 9, "Sc 3d": 6, "Ge 4p": 1, "the rest": 59}, "shares_of_the_highest_filled_state_percent": {"O 2p": 96, "Y 4d": 2, "the rest": 3}, "shares_of_the_lowest_empty_state_percent": {"Ge 4s": 15, "O 2p": 8, "Y 4d": 7, "Sc 3d": 6, "the rest": 63}}, "structure": {"cell": {"a": 6.731, "b": 9.06, "c": 7.179, "beta": 112.46}, "sites": [["Y", "4e", 0, 0.3275, 0.25], ["Sc", "4a", 0, 0, 0], ["Ge", "4e", 0, 0.6734, 0.25], ["O", "4e", 0, 0.0949, 0.25], ["O", "8f", 0.1213, 0.2156, 0.6225], ["O", "8f", 0.1705, 0.4493, 0.9287]], "relaxed_in": "r²SCAN", "starting_structure": "a calculated one from the Alexandria database"}, "ground_state": {"method": "r²SCAN", "program": "our DFT code", "energy_above_hull_meV_per_atom": 69, "magnetic_order": "none"}, "notes_on_the_results": {"notes": ["The rest of the states lies in shells that aren't named, such as most elements' outer s, or in no orbital, as between the atoms. At the conduction-band bottom it is so large that the named shells are a poor description. Most metals' empty p shells aren't projected on, so their neighbours' counts and shares take in part of that weight."]}, "run_times": {"this_property": ["Our DFT code, r²SCAN single point with density of states (16 atoms, 100 k-points, 1,089-point k-mesh for the density of states): 31 s on 16 vCPUs (AMD EPYC)."]}}